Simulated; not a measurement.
{"formula": "NiCo2Te4", "space_group": "C2/m", "property": "plasma frequency and Fermi velocity", "method": {"name": "r²SCAN", "program": "The DFT code and BoltzTraP2 26.3.1", "known_error": "In our tests on 28 metals, its plasma frequencies missed the measured ones by 13% in the median and were mostly too high, most of all in the magnets Fe and FeSn, at 1.7 and 2.6 times the measured."}, "notes": ["BoltzTraP2 interpolated the bands from 1464 irreducible k-points. The sums over the Fermi surface are at 300 K, without spin–orbit coupling. The plasma frequency is Drude's, unscreened. All electrons are taken to have one mean free path λ, which isn't calculated. Correlations that make electrons heavier are left out.", "These are the figures of the magnetic order that is given, and can change much with that order.", "The remaining notes are on the crystal's structure and ground state.", "r²SCAN puts the magnetic metals Cr, Fe and Co too low in energy beside many of their compounds, so this crystal's energy above the hull may be too high."], "caution": "The crystal's structure or ground state is in some doubt; see the notes after the results.", "values": {"plasma_frequency_eV": 2.69, "rms_fermi_velocity_1e5_m_per_s": 3.88, "resistivity_times_mean_free_path_1e-16_ohm_m2": 28.3, "lowest_plasma_frequency_eV": 1.99, "highest_plasma_frequency_eV": 3.39, "resistivity_times_mean_free_path_along_best_axis_1e-16_ohm_m2": 18.6, "resistivity_times_mean_free_path_along_worst_axis_1e-16_ohm_m2": 44.7}, "structure": {"cell": {"a": 12.717, "b": 3.885, "c": 6.656, "beta": 121}, "sites": [["Ni", "2a", 0, 0, 0], ["Co", "4i", 0.2539, 0, 0.264], ["Te", "4i", 0.1304, 0, 0.467], ["Te", "4i", 0.3663, 0, 0.0306]], "relaxed_in": "r²SCAN", "starting_structure": "a calculated one from the Alexandria database"}, "ground_state": {"method": "r²SCAN", "program": "dft", "energy_above_hull_meV_per_atom": 59, "magnetic_order": "antiferromagnetic"}, "notes_on_the_results": {"notes": ["The plasma frequency is 3.39 eV along b, 2.50 at 13° from a and 1.99 at 13° from the normal to the ab plane, with a root mean square of 2.69. On their own k-mesh, these sums have 0.37 states per eV and atom at the Fermi level.", "The resistivity times λ is 18.6 × 10⁻¹⁶ Ω m² along b, 33.6 at 15° from a and 44.7 at 15° from the normal to the ab plane, with a harmonic mean of 28.3.", "The remaining notes are on the crystal's structure and ground state.", "Another structure of this formula, one built by analogy with a form of NiCo₂S₄, in space group Fd-3m, lies 59 meV per atom below the crystal.", "DFT often gives a metal weak moments that the real one lacks, so this one's may not be real."]}, "run_times": {"this_property": ["r²SCAN single point with band energies, 11 runs (14 atoms, 336 k-points, spin-polarised): from 37 s (bands at 208 k-points) to 2.8 min (bands at 320 k-points) on 16 vCPUs, summing to 13 min.", "BoltzTraP2, band interpolation and Boltzmann transport, 4 runs (14 atoms): from 3 s (16 bands, 72 irreducible k-points) to 10 s (16 bands, 1,464 irreducible k-points) on 4 vCPUs (Intel Xeon), summing to 24 s.", "Together these used 3.6 vCPU-hours."]}}